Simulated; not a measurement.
{"formula": "Sn3GeO8", "space_group": "Immm", "property": "shifts of the vibrations at Γ with pressure", "method": {"name": "harmonic modes at Γ, from force constants by perturbation theory in r²SCAN, in cells with 2% less and more volume, with the shape and atoms relaxed", "program": "The DFT code, with our own scripts for the modes and their slopes", "known_error": "In our tests on 14 insulators without moments, half of 62 measured slopes, all under 10 cm⁻¹ per GPa, were met within 0.4, and nine in ten within 1.1."}, "notes": ["A Grüneisen parameter is −d ln ν/d ln V, and a slope is that times the frequency over the bulk modulus, both at zero pressure and 0 K.", "In our tests, two codes' Grüneisen parameters differed by up to 0.15 for lines above 170 cm⁻¹, and mostly by up to 0.4 for those from 90 to 150, and none under 90 was compared. For a line near 90 cm⁻¹ that pressure softens fast, they were −5.9 and −4.4.", "Polar modes are taken at their transverse frequencies.", "The values leave out spin–orbit coupling.", "The remaining notes are on the crystal's structure and ground state.", "The gap of an oxide of Zn, Cd, In or tetravalent Sn in r²SCAN is often half the real one."], "structure": {"cell": {"a": 6.239, "b": 6.609, "c": 6.627}, "sites": [["Sn", "2a", 0, 0, 0], ["Sn", "4f", 0.2494, 0.5, 0], ["Ge", "2b", 0, 0.5, 0.5], ["O", "4g", 0, 0.3028, 0], ["O", "4h", 0, 0.2028, 0.5], ["O", "8m", 0.2675, 0, 0.1874]], "relaxed_in": "r²SCAN", "starting_structure": "an ordered model of a disordered alloy, made by putting other elements into a structure from the Materials Project or the Crystallography Open Database and relaxing it with the learned potential PET-OMat"}, "values": {"highest_mode_slope_cm-1_per_GPa": 6.1, "highest_mode_gruneisen_parameter": 1.58, "least_gruneisen_parameter_of_modes_from_50_cm-1": -5.4, "modes": [{"frequency_cm-1": 105, "symmetry": "B1g", "allowed_in": "Raman", "gruneisen_parameter": -1.9, "slope_cm-1_per_GPa": -0.9, "kinetic_energy_and_motion": "Sn 81%, O 19%"}, {"frequency_cm-1": 125, "symmetry": "B3g", "allowed_in": "Raman", "gruneisen_parameter": -5.4, "slope_cm-1_per_GPa": -3.2, "kinetic_energy_and_motion": "O 100%"}, {"frequency_cm-1": 129, "symmetry": "B1u", "allowed_in": "infrared", "gruneisen_parameter": -0.8, "slope_cm-1_per_GPa": -0.5, "kinetic_energy_and_motion": "Sn 53%, Ge 25%, O 23%"}, {"frequency_cm-1": 161, "symmetry": "B3u", "allowed_in": "infrared", "gruneisen_parameter": 0.5, "slope_cm-1_per_GPa": 0.3, "kinetic_energy_and_motion": "Sn 78%"}, {"frequency_cm-1": 194, "symmetry": "B2g", "allowed_in": "Raman", "gruneisen_parameter": 1.82, "slope_cm-1_per_GPa": 1.7, "kinetic_energy_and_motion": "Sn 97%"}, {"frequency_cm-1": 221, "symmetry": "B2u", "allowed_in": "infrared", "gruneisen_parameter": 3.36, "slope_cm-1_per_GPa": 3.5, "kinetic_energy_and_motion": "Ge 68%, Sn 29%"}, {"frequency_cm-1": 241, "symmetry": "B1u", "allowed_in": "infrared", "gruneisen_parameter": -0.51, "slope_cm-1_per_GPa": -0.6, "kinetic_energy_and_motion": "O 88%"}, {"frequency_cm-1": 248, "symmetry": "B3g", "allowed_in": "Raman", "gruneisen_parameter": -0.23, "slope_cm-1_per_GPa": -0.3, "kinetic_energy_and_motion": "O 100%"}, {"frequency_cm-1": 261, "symmetry": "B1u", "allowed_in": "infrared", "gruneisen_parameter": 0.7, "slope_cm-1_per_GPa": 0.9, "kinetic_energy_and_motion": "O 72%, Sn 23%"}, {"frequency_cm-1": 263, "symmetry": "B2u", "allowed_in": "infrared", "gruneisen_parameter": 0.15, "slope_cm-1_per_GPa": 0.2, "kinetic_energy_and_motion": "O 71%, Sn 28%"}, {"frequency_cm-1": 272, "symmetry": "Au", "allowed_in": "neither Raman nor infrared", "gruneisen_parameter": 0.0, "slope_cm-1_per_GPa": 0.0, "kinetic_energy_and_motion": "O 100%"}, {"frequency_cm-1": 288, "symmetry": "B2u", "allowed_in": "infrared", "gruneisen_parameter": 2.52, "slope_cm-1_per_GPa": 3.5, "kinetic_energy_and_motion": "Sn 66%, Ge 18%, O 16%"}, {"frequency_cm-1": 293, "symmetry": "B1g", "allowed_in": "Raman", "gruneisen_parameter": 0.17, "slope_cm-1_per_GPa": 0.2, "kinetic_energy_and_motion": "O 85%, Sn 15%"}, {"frequency_cm-1": 303, "symmetry": "B1u", "allowed_in": "infrared", "gruneisen_parameter": 1.54, "slope_cm-1_per_GPa": 2.2, "kinetic_energy_and_motion": "Ge 51%, Sn 44%"}, {"frequency_cm-1": 322, "symmetry": "Ag", "allowed_in": "Raman", "gruneisen_parameter": 0.67, "slope_cm-1_per_GPa": 1.0, "kinetic_energy_and_motion": "Sn 96%"}, {"frequency_cm-1": 347, "symmetry": "B3u", "allowed_in": "infrared", "gruneisen_parameter": 0.79, "slope_cm-1_per_GPa": 1.3, "kinetic_energy_and_motion": "Ge 59%, Sn 38%"}, {"frequency_cm-1": 395, "symmetry": "B3g", "allowed_in": "Raman", "gruneisen_parameter": 0.71, "slope_cm-1_per_GPa": 1.4, "kinetic_energy_and_motion": "O 100%"}, {"frequency_cm-1": 436, "symmetry": "B2g", "allowed_in": "Raman", "gruneisen_parameter": 1.73, "slope_cm-1_per_GPa": 3.6, "kinetic_energy_and_motion": "O 100%; stretches Ge–O and Sn–O"}, {"frequency_cm-1": 455, "symmetry": "B3u", "allowed_in": "infrared", "gruneisen_parameter": 1.44, "slope_cm-1_per_GPa": 3.1, "kinetic_energy_and_motion": "O 76%; stretches Sn–O and Ge–O"}, {"frequency_cm-1": 500, "symmetry": "Ag", "allowed_in": "Raman", "gruneisen_parameter": 1.3, "slope_cm-1_per_GPa": 3.1, "kinetic_energy_and_motion": "O 98%"}, {"frequency_cm-1": 503, "symmetry": "B1g", "allowed_in": "Raman", "gruneisen_parameter": 1.31, "slope_cm-1_per_GPa": 3.2, "kinetic_energy_and_motion": "O 100%; stretches Sn–O"}, {"frequency_cm-1": 537, "symmetry": "B2u", "allowed_in": "infrared", "gruneisen_parameter": 2.16, "slope_cm-1_per_GPa": 5.5, "kinetic_energy_and_motion": "O 94%; stretches Sn–O and Ge–O"}, {"frequency_cm-1": 551, "symmetry": "B2g", "allowed_in": "Raman", "gruneisen_parameter": 2.49, "slope_cm-1_per_GPa": 6.6, "kinetic_energy_and_motion": "O 97%; stretches Sn–O"}, {"frequency_cm-1": 551, "symmetry": "B1u", "allowed_in": "infrared", "gruneisen_parameter": 1.64, "slope_cm-1_per_GPa": 4.3, "kinetic_energy_and_motion": "O 97%; stretches Ge–O"}, {"frequency_cm-1": 558, "symmetry": "B3u", "allowed_in": "infrared", "gruneisen_parameter": 1.08, "slope_cm-1_per_GPa": 2.9, "kinetic_energy_and_motion": "O 99%; stretches Sn–O"}, {"frequency_cm-1": 581, "symmetry": "B3u", "allowed_in": "infrared", "gruneisen_parameter": 1.35, "slope_cm-1_per_GPa": 3.8, "kinetic_energy_and_motion": "O 92%; stretches Sn–O"}, {"frequency_cm-1": 594, "symmetry": "B1u", "allowed_in": "infrared", "gruneisen_parameter": 1.68, "slope_cm-1_per_GPa": 4.8, "kinetic_energy_and_motion": "O 93%; stretches Sn–O"}, {"frequency_cm-1": 608, "symmetry": "B1g", "allowed_in": "Raman", "gruneisen_parameter": 1.08, "slope_cm-1_per_GPa": 3.1, "kinetic_energy_and_motion": "O 96%; stretches Sn–O"}, {"frequency_cm-1": 633, "symmetry": "Ag", "allowed_in": "Raman", "gruneisen_parameter": 1.55, "slope_cm-1_per_GPa": 4.7, "kinetic_energy_and_motion": "O 100%; stretches Sn–O"}, {"frequency_cm-1": 675, "symmetry": "B2u", "allowed_in": "infrared", "gruneisen_parameter": 2.11, "slope_cm-1_per_GPa": 6.8, "kinetic_energy_and_motion": "O 93%; stretches Sn–O"}, {"frequency_cm-1": 729, "symmetry": "Ag", "allowed_in": "Raman", "gruneisen_parameter": 1.66, "slope_cm-1_per_GPa": 5.8, "kinetic_energy_and_motion": "O 99%; stretches Sn–O and Ge–O"}, {"frequency_cm-1": 741, "symmetry": "B3u", "allowed_in": "infrared", "gruneisen_parameter": 1.53, "slope_cm-1_per_GPa": 5.4, "kinetic_energy_and_motion": "O 99%; stretches Sn–O"}, {"frequency_cm-1": 800, "symmetry": "Ag", "allowed_in": "Raman", "gruneisen_parameter": 1.58, "slope_cm-1_per_GPa": 6.1, "kinetic_energy_and_motion": "O 100%; stretches Sn–O"}], "bulk_modulus_GPa": 208, "percent_change_of_axes_for_1_percent_of_volume": {"a": 0.17, "b": 0.41, "c": 0.42}}, "ground_state": {"method": "r²SCAN", "program": "dft", "energy_above_hull_meV_per_atom": 35, "magnetic_order": "none"}, "notes_on_the_results": {"notes": ["A separate calculation of its harmonic spectrum, by frozen waves, found no imaginary mode at its own wavevectors."]}, "run_times": {"this_property": ["r²SCAN relaxation in a fixed cell, 6 runs (12 atoms, 256 k-points): from 6 s to 11 s (both of those: 4 steps) on 16 vCPUs (AMD EPYC), summing to 52 s.", "r²SCAN DFPT Γ-point phonons with their ground state, 3 runs (12 atoms, 108 k-points): 14 to 17 s each on 16 vCPUs (AMD EPYC), summing to 47 s.", "Together these used 26 vCPU-minutes."]}}